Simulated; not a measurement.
{"formula": "Ba2AuAl", "space_group": "R3m", "property": "relaxed structure and formation energy", "method": {"name": "r²SCAN+rVV10", "program": "our DFT code", "known_error": "On layered crystals in our tests, it missed measured formation enthalpies by 0.08 eV per atom and volumes by 1.9% on average. Its competing phases and elements may have used any of our builds. Put on one zero, their energies agreed within 0.13 meV per atom in nine of ten, but about one magnetic run in fifty ended in another state."}, "notes": ["A learned potential took the relaxation's first steps, and DFT finished it. No distortion of lower symmetry was looked for, except any that an order of spins or orbitals brings, so the crystal may be unstable against one.", "The values with spin–orbit coupling rest on a further run, with no atom moved and the spins started along c. All the others leave it out. In our tests on six compounds, our DFT code and VASP differed by 0.01 eV per atom on average in the coupling's effect on the formation energy.", "The hull is built from a list of measured and predicted phases of these elements, in the same method. Most of those were relaxed by a learned potential and then loosely by DFT, which in a few left the potential's cell as it was.", "In our tests the cohesive energies of 22 transition metals missed by 0.4 eV per atom on average, and a compound carries its elements' errors in proportion.", "The states at the Fermi level are averaged over about 0.1 eV.", "A label such as Ba1 counts that element's sites, in the structure's order.", "The formation energy is relative to bcc Ba, fcc Au and fcc Al.", "Our list of phases has no other structure of this formula, so none was compared."], "caution": "Some of these results are doubtful; see the notes after them.", "structure": {"cell": {"a": 4.592, "c": 26.294}, "sites": [["Ba", "3a", 0, 0, 0], ["Ba", "3a", 0, 0, 0.1687], ["Au", "3a", 0, 0, 0.4176], ["Al", "3a", 0, 0, 0.7513]], "relaxed_in": "r²SCAN+rVV10", "before_relaxation": {"source": "a calculated one from the Alexandria database", "space_group": "R3m", "cell": {"a": 4.683, "c": 26.196}, "sites": [["Ba", "3a", 0, 0, 0], ["Ba", "3a", 0, 0, 0.1666], ["Au", "3a", 0, 0, 0.4167], ["Al", "3a", 0, 0, 0.75]]}}, "values": {"formation_energy_eV_per_atom": -0.471, "energy_above_hull_meV_per_atom": 53, "cohesive_energy_eV_per_atom": 3.47, "band_gap_eV": 0.0, "states_at_fermi_level_per_eV_per_atom": 0.68, "unenhanced_sommerfeld_coefficient_mJ_per_K2_per_mol_of_atoms": 1.6, "density_g_per_cm3": 5.17, "volume_Å3_per_atom": 40.01, "magnetic_order": "ferromagnetic", "kind_of_order_is_decided_in_this_method": false, "net_moment_μB_per_formula_unit": 0.63, "formation_energy_with_spin_orbit_eV_per_atom": -0.488, "band_gap_with_spin_orbit_eV": 0.0, "states_at_fermi_level_with_spin_orbit_per_eV_per_atom": 0.72, "dimensions_of_bonding": 2, "is_polar": true, "nearest_neighbours_Å": {"Au–Al": 2.65, "Ba–Al": 3.45, "Ba–Au": 3.46}, "neighbours": {"Ba1": "3 Au at 3.46 Å and 3 Al at 3.46 Å", "Ba2": "3 Al at 3.45 Å and 3 Au at 3.46 Å", "Au": "3 Al at 2.65 Å and 6 Ba at 3.46 Å", "Al": "3 Au at 2.65 Å and 6 Ba (3 at 3.45 and 3 at 3.46 Å)"}, "lowest_mixture_of_other_formulas": [{"formula": "Ba3Au2", "space_group": "R-3", "share_of_atoms": 0.481, "formation_energy_eV_per_atom": -0.629, "structure_is_from": "the Materials Project"}, {"formula": "Ba4Al5", "space_group": "P6_3/mmc", "share_of_atoms": 0.346, "formation_energy_eV_per_atom": -0.304, "structure_is_from": "the Materials Project"}, {"formula": "BaAuAl", "space_group": "P2_13", "share_of_atoms": 0.173, "formation_energy_eV_per_atom": -0.677, "structure_is_from": "OQMD"}], "energy_above_that_mixture_meV_per_atom": 53}, "notes_on_the_results": {"notes": ["The strongest bonds, judged by their lengths, form layers, and the shortest contact between those is Ba–Ba at 5.08 Å.", "The relaxed crystal is itself among the listed phases, one from Alexandria.", "The magnetic order is undecided, since no order with opposed spins was tried. DFT often gives a metal weak moments that the real one lacks, so this one's may not be real."]}, "run_times": {"relaxation_and_ground_state": ["The learned potential PET-MAD, first guess at the structure, which DFT may not use (4 atoms): 15 s on 4 vCPUs (AMD EPYC).", "Our DFT code, r²SCAN+rVV10 single point, 4 runs (4 atoms): from 9 s (242 k-points, light settings) to 18 s (242 k-points, spin-polarised, light settings) on 4 vCPUs (AMD EPYC), summing to 49 s.", "Our DFT code, r²SCAN+rVV10 relaxation, 3 runs (4 atoms, 5 steps): from 16 s (256 k-points, spin-polarised) to 77 s (1,350 k-points, spin-polarised) on 16 vCPUs (AMD EPYC), summing to 1.9 min.", "Our DFT code, r²SCAN+rVV10 single point with band energies (4 atoms, 1,350 k-points, bands at 154 k-points, spin-polarised): 21 s on 16 vCPUs (AMD EPYC).", "Our DFT code, r²SCAN+rVV10 single point with density of states (4 atoms, 1,323 k-points, spin-polarised): 20 s on 16 vCPUs (AMD EPYC).", "Our DFT code, r²SCAN+rVV10+SOC single point with density of states (4 atoms, 1,323 k-points): 61 s on 16 vCPUs (AMD EPYC).", "Together these used 62 vCPU-minutes."]}}